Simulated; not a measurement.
{"formula": "Li2Fe2SiO6", "space_group": "C222", "property": "relaxed structure and formation energy", "method": {"name": "r²SCAN+U (U = 2.5 eV on Fe)", "program": "dft", "known_error": "On oxides and halides with a U in our tests, it missed measured formation enthalpies by 0.03 eV per atom and volumes by 1% on average. Its competing phases and elements may have used any of our builds. Put on one zero, their energies agreed within 0.13 meV per atom in nine of ten, but about one magnetic run in fifty ended in another state."}, "notes": ["A learned potential took the relaxation's first steps, and DFT finished it. No distortion of lower symmetry was looked for, except any that an order of spins or orbitals brings, so the crystal may be unstable against one.", "The hull is built from a list of measured and predicted phases of these elements, in the same method. Most of those were relaxed by a learned potential and then loosely by DFT, which in a few left the potential's cell as it was.", "The energies of the metals with a U, and of O₂, F₂ and Cl₂, each have a shift that is fitted to measured formation enthalpies.", "A label such as O1 counts that element's sites, in the structure's order.", "The formation energy is relative to bcc Li, Fe's fitted energy, diamond Si and O₂'s fitted energy.", "Our list of phases has no other structure of this formula, so none was compared.", "The relaxed crystal is itself among the listed phases, one from the Materials Project.", "Its gap is called direct or indirect in the zone of the magnetic cell, which is twice as large as the crystal's primitive cell and folds its bands.", "In our tests on oxides, the gap in r²SCAN with a U missed measured ones by 0.5 eV on average, and was about as often too wide as too narrow.", "r²SCAN+U can choose the wrong magnetic order, or give one to a crystal that really has none."], "structure": {"cell": {"a": 5.276, "b": 9.555, "c": 6.008}, "sites": [["Li", "4i", 0, 0, 0.2828], ["Fe", "4k", 0.25, 0.25, 0.331], ["Si", "2b", 0, 0.5, 0], ["O", "4h", 0, 0.1651, 0.5], ["O", "8l", 0.1901, 0.4087, 0.155]], "relaxed_in": "r²SCAN+U (U = 2.5 eV on Fe)", "before_relaxation": {"source": "a calculated one from the Alexandria database", "space_group": "C222", "cell": {"a": 5.357, "b": 9.694, "c": 6.069}, "sites": [["Li", "4i", 0, 0, 0.285], ["Fe", "4k", 0.25, 0.25, 0.3287], ["Si", "2b", 0, 0.5, 0], ["O", "4h", 0, 0.1633, 0.5], ["O", "8l", 0.1884, 0.4083, 0.1547]]}}, "values": {"formation_energy_eV_per_atom": -2.211, "energy_above_hull_meV_per_atom": 96, "band_gap_eV": 3.37, "gap_is_direct": false, "least_direct_gap_eV": 3.41, "density_g_per_cm3": 2.74, "volume_Å3_per_atom": 13.77, "magnetic_order": "antiferromagnetic", "kind_of_order_is_decided_in_this_method": true, "net_moment_μB_per_formula_unit": 0.0, "dimensions_of_bonding": 3, "is_polar": false, "nearest_neighbours_Å": {"Si–O": 1.62, "Fe–O": 1.85, "Li–O": 2.01}, "neighbours": {"Li": "4 O (2 at 2.01 and 2 at 2.05 Å) [LiO₄, with angles of 85, 101, 125 and 135°]", "Fe": "4 O (2 at 1.85 and 2 at 1.88 Å) [FeO₄ tetrahedron, angles 94 to 123°]", "Si": "4 O at 1.62 Å [SiO₄ tetrahedron, angles 104 to 115°]", "O1": "2 Fe at 1.85 Å (128° apart) and 2 Li at 2.05 Å", "O2": "1 Si at 1.62 Å, 1 Fe at 1.88 Å and 1 Li at 2.01 Å"}, "shortest_distances_of_other_pairs_Å": {"Li–Li": 2.61, "Li–Fe": 2.74, "Li–Si": 3.14, "Fe–Fe": 3.33, "Fe–Si": 3.38}, "lowest_mixture_of_other_formulas": [{"formula": "LiFe5O8", "space_group": "P4_332", "share_of_atoms": 0.477, "formation_energy_eV_per_atom": -1.789, "structure_is_from": "the Materials Project"}, {"formula": "Li2SiO3", "space_group": "Cmc2_1", "share_of_atoms": 0.409, "formation_energy_eV_per_atom": -2.808, "structure_is_from": "the Materials Project"}, {"formula": "LiFeSi2O6", "space_group": "C2/c", "share_of_atoms": 0.114, "formation_energy_eV_per_atom": -2.677, "structure_is_from": "the Materials Project"}], "energy_above_that_mixture_meV_per_atom": 96}, "notes_on_the_results": {"notes": ["Through its 4 O, Li shares edges with 1 Li and 2 Fe, and corners with 2 Fe and 2 Si. Through its 4 O, Fe shares edges with 2 Li, and corners with 2 Li, 2 Fe (Fe–O–Fe 128°) and 2 Si. Through its 4 O, Si shares corners with 4 Li and 4 Fe.", "Occupations of the d shells' natural orbitals, out of 1 for each spin, with U = 2.5 eV on Fe: Fe, majority 0.99 × 5 and minority 0.23, 0.22, 0.17, 0.13, 0.11."]}, "run_times": {"relaxation_and_ground_state": ["The learned potential PET-OMat, first guess at the structure, which DFT may not use (11 atoms): 7 s on 4 vCPUs (Intel Xeon).", "r²SCAN+U single point, 12 runs (spin-polarised): from 13 s (11 atoms, 48 k-points, light settings) to 39 s (11 atoms, 240 k-points) on 4 vCPUs (Intel Xeon), summing to 4.1 min.", "r²SCAN+U single point, 2 runs (22 atoms, spin-polarised): 10 s (24 k-points, light settings) and 27 s (135 k-points) on 16 vCPUs (Intel Xeon).", "r²SCAN+U relaxation, 2 runs (spin-polarised): 12 s (11 atoms, 72 k-points, 5 steps) and 18 s (22 atoms, 45 k-points, 7 steps) on 16 vCPUs (Intel Xeon).", "r²SCAN+U single point (11 atoms, 48 k-points, light settings): 16 s on 4 vCPUs (Intel Xeon).", "r²SCAN+U single point with band energies, 2 runs (22 atoms, 135 k-points, spin-polarised): 22 s (bands at 8 k-points) and 36 s (bands at 56 k-points) on 16 vCPUs (Intel Xeon).", "Together these used 51 vCPU-minutes."]}}